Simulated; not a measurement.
{"what": "Modifying a surface, as before an etch: O replaced by 2 F, on bare rutile GeO₂(110)", "coverage": "9 exchanges in the cell, which is 8.4 per nm², or 3/2 for each (1×1) cell of the unreconstructed face", "series": "The coverage changes, through 1, 2, 3, 4, 6 and 9 in the cell.", "method": "Plane-wave PAW DFT in our DFT code, with a smooth cutoff centred on 570 eV, a Γ-centred 2×2 mesh, a dipole correction, and Gaussian smearing of 0.02 eV, extrapolated to zero. Slabs and gases were relaxed in r²SCAN+rVV10. RPBE, rev-vdW-DF2 and HSE06 are single points on the r²SCAN+rVV10 structures and lattice, and of those only rev-vdW-DF2 has dispersion. The cell keeps the untreated lattice, so a modified layer can be strained. Energies have no zero-point, thermal or spin–orbit terms, and none is a barrier. Each slab's energy had a search for lower electronic states, spin-polarised ones included (a lighter one in HSE06). Each gas is the lowest of a few shapes, in each functional's own lowest spin, which needn't be the measured ground state.", "starting_surface": "Ge₄₈O₉₆, over 107.1 Å². The slab was cut from the bulk crystal, with 4 trilayers, of which the lowest 2 are held. Its back is bare and relaxed. Binding on this face changes with the number of layers. On the bare slab, split water is bound about 0.1 eV (7%) more weakly than with five or six.", "search": "Basin hopping with short anneals, on the learned potentials PET-MAD-XS and PET-MAD-S (1.6), which have no spin, tried 25,446 structures, with the added atoms on the surface, in its bonds and beneath it. From the lowest, 400 more were tried on another learned potential. The lowest structures from other starting surfaces were also tried here, first on a learned potential. The surface's own atoms could move, but none was added or lost beyond the exchange, which fixes only the net composition. A structure didn't count if a molecule had come off, if two like added atoms had bonded, if one lay among the held atoms, or if it stood over 6 Å above the starting top. DFT calculated 20 of them and relaxed 11, with PET-MAD-S choosing the optimiser's steps. The lowest in this cell needn't be the real surface's form, nor one that it can reach.", "known_errors": "This surface's values haven't been checked against measurements. On elemental metals, r²SCAN+rVV10 overbound 14 measured adatoms by a mean 12% of their bonds (0.41 eV), and RPBE erred by 5%. Against nine measured enthalpies of reactions among main-group gases, the bare electronic energies were off by a mean 2% (0.16 eV) in r²SCAN+rVV10, 8% in RPBE, 5% in rev-vdW-DF2 and 2% in HSE06. Against four of tungsten's fluorides, which also lack spin–orbit coupling, r²SCAN+rVV10 overbound by a mean 7% (0.9 eV). Removal energies haven't been checked against measurements, and aren't etch rates. They can jump by several eV between coverages, with how well the hole heals. Of about 1,600 whose remaining atoms another calculation also reached, a fifth were over 10% lower with the rest in its lowest known form. RPBE's removal energies can be far below the others'. In one test each on Si, TiN and HfO₂, relaxing the slabs in RPBE at its own volume raised them by 1, 5 and 19% (up to 0.65 eV), which closed under a fifth of that difference. A second search, twice as hard and from another seed, ended over 0.05 eV a cell above or below the first in 3 of 78 plain overlayers, and in 33 of 76 rebuilt layers. Those 33 differed by a median 3% of the mean reaction energy (0.04 eV), and four by over 10%. On the same structures and one k-point, VASP differed from our DFT code by a mean 0.7% in both 173 reaction energies (0.01 eV) and 100 removal energies (0.03 eV). Lower structures can still have been missed. A rebuilt layer's shift of levels depends on the structure that its search ended in, which all the methods share. In 76 such layers a second search moved it by a mean 22% (0.24 eV) in r²SCAN+rVV10, and by up to 2 eV, with a change of sign. It moved 78 plain overlayers' shifts by a mean 4%, and seven of those by 0.05 to 0.5 eV.", "lowest_structure_in_r²SCAN+rVV10": "Back bonds broken in the cell, besides those of the atoms that were exchanged: 0. Added atoms that lie beneath a neighbour: 2. Atoms other than H, N, O, S and halogens that lie over 1.2 Å from the starting places that they best match: 1 Ge (up to 6.7 Å; 1 lifted by over 1.5 Å, and at most 2.8). New bonds among the surface's own atoms: 1 Ge–O.", "reaction_energies_eV (negative is downhill)": [{"reaction": "O(surface) + 2 HF(g) → 2 F(surface) + H₂O(g)", "mean_from_the_starting_surface": {"r²SCAN+rVV10": -1.06, "RPBE": -0.56, "rev-vdW-DF2": -0.79, "HSE06": -0.8}, "methods_on_its_sign": "they agree", "mean_from_6_to_9_in_the_cell": {"r²SCAN+rVV10": -0.59, "RPBE": -0.52, "rev-vdW-DF2": -0.47, "HSE06": -0.48}}, {"reaction": "O(surface) + F₂(g) → 2 F(surface) + 1/2 O₂(g)", "mean_from_the_starting_surface": {"r²SCAN+rVV10": -4.2, "RPBE": -3.6, "rev-vdW-DF2": -3.79, "HSE06": -4.0}, "methods_on_its_sign": "they agree"}], "taking_off_an_atom": {"about": "The energy to take one atom of the surface into the gas, alone or with ligands from within 5 Å. PET-MAD-S ranked up to 12 unlike atoms that have enough within that reach, mostly with only their own and the nearest others, and DFT relaxed what the easiest of those left behind. That had no further search, so each value is an upper bound on its reaction's energy in this cell. A lone atom was taken from a modified site. Bonds and moves are net changes, since a like atom can drop into the hole. Only these products were tried.", "from_this_surface": [{"leaves_as": "GeF₄(g)", "its_unpaired_electrons_in_r²SCAN+rVV10": 0, "energy_eV": {"r²SCAN+rVV10": 1.28, "RPBE": -0.13, "rev-vdW-DF2": 0.86, "HSE06": 0.57}, "methods_on_the_sign": "they disagree, though the two with dispersion agree", "bonds_cut": {"Ge–O": 1, "Ge–F": 1}, "its_ligands": "It had 3 of its 4 ligands, and took 1 from other atoms.", "atoms_tried": 10, "largest_move_of_the_rest_Å": 0.25}]}, "the_modified_layer": {"about": "All in r²SCAN+rVV10, as means over each group. For the surface's own atoms, two numbers are the values before and after the modification. Bonds are judged by distance. A back bond joins two of the starting surface's atoms, other than H and terminal groups, and counts as broken once it's 25% longer or another atom has gone into it. ICOHP (more negative for a stronger covalent bond, and not a bond energy) and the bond order ICOBI come from our DFT code's own, still provisional projection, and compare only between bonds of the same elements. Bader's charges are left out where their basins are in doubt. Löwdin's depend on the projection, and show only trends.", "added_atoms": [{"atoms": "11 F, bonded to 1 Ge", "height_over_those_Å": 1.3, "Bader_charge_e": -0.68, "Löwdin_charge_e": -0.44, "F–Ge": {"length_Å": 1.703, "range_Å": [1.68, 1.73], "ICOHP_eV": -7.99, "ICOBI": 0.69}}, {"atoms": "5 F, bonded to 2 Ge", "height_over_those_Å": 0.69, "Bader_charge_e": -0.72, "Löwdin_charge_e": -0.4, "F–Ge": {"length_Å": 1.909, "range_Å": [1.87, 1.93], "ICOHP_eV": -4.54, "ICOBI": 0.37}}, {"atoms": "2 F, bonded to 2 Ge, with at least one of those over 0.6 Å above it", "height_over_those_Å": 0.29, "Bader_charge_e": -0.75, "Löwdin_charge_e": -0.42, "F–Ge": {"length_Å": 1.886, "ICOHP_eV": -4.8, "ICOBI": 0.37}}], "lowest_and_highest_added_atom_over_the_starting_top_Å": [-2.5, 2.52], "mean_distance_to_the_nearest_like_added_atom_Å": {"F": 2.67}, "the_surface's_atoms": [{"atoms": "6 Ge, bonded to 1 F of the added atoms", "rise_Å": -0.05, "Bader_charge_e": [2.56, 2.64], "change_of_Löwdin_charge_e": 0.05, "back_bonds_an_atom": {"before": 5.7, "kept": 5.0, "lost_in_the_exchange": 0.7}, "kept_back_bonds": {"to": "O", "length_Å": [1.896, 1.881], "ICOHP_eV": [-5.66, -5.81], "ICOBI": [0.535, 0.527]}}, {"atoms": "5 Ge, bonded to 2 F of the added atoms", "rise_Å": 0.11, "Bader_charge_e": [2.53, 2.66], "change_of_Löwdin_charge_e": 0.07, "back_bonds_an_atom": {"before": 5.2, "kept": 4.0, "lost_in_the_exchange": 1.2}, "kept_back_bonds": {"to": "O", "length_Å": [1.873, 1.888], "ICOHP_eV": [-5.94, -5.73], "ICOBI": [0.577, 0.524]}}, {"atoms": "2 Ge, bonded to 3 F of the added atoms", "rise_Å": -0.13, "Bader_charge_e": [2.56, 2.7], "change_of_Löwdin_charge_e": 0.17, "back_bonds_an_atom": {"before": 6.0, "kept": 3.0, "lost_in_the_exchange": 3.0}, "kept_back_bonds": {"to": "O", "length_Å": [1.967, 1.893], "ICOHP_eV": [-4.62, -5.8], "ICOBI": [0.421, 0.536]}}, {"atoms": "1 lifted Ge, bonded to 3 F of the added atoms", "rise_Å": 2.79, "Bader_charge_e": [2.56, 2.69], "change_of_Löwdin_charge_e": 0.37, "back_bonds_an_atom": {"before": 6.0, "kept": 0.0, "lost_in_the_exchange": 6.0, "new": {"O": 1.0}}}], "broken_back_bonds_in_the_cell": 0}, "levels_eV": {"about": "The edges are the highest filled and lowest empty levels on the mesh, from the vacuum over the top face. The whole slab's are often states of its untreated back, so the upper half's take only levels with a third or more of their weight above about the starting slab's middle, and can jump by 1 eV or more as a level crosses that share. They are a thin slab's, which may be surface states, and aren't the bulk's ionisation energy or electron affinity.", "edges": {"r²SCAN+rVV10": {"before": {"whole_slab": [-8.27, -5.98], "upper_half": [-8.28, -5.98]}, "after": {"whole_slab": [-9.59, -7.17], "upper_half": [-9.76, -6.32]}}, "HSE06": {"before": {"whole_slab": [-9.12, -5.65], "upper_half": [-9.13, -5.65]}, "after": {"whole_slab": [-10.54, -6.93], "upper_half": [-10.78, -6.05]}}}, "rise_of_the_vacuum_level_over_the_held_atoms'_potential": {"r²SCAN+rVV10": 1.34, "RPBE": 1.34, "rev-vdW-DF2": 1.29, "HSE06": 1.44}}, "other_structures": {"others_that_r²SCAN+rVV10_relaxed_to_within_0.01_to_0.2_eV_a_cell": 0, "some_with_other_sites_or_bonds (which needn't be the next lowest)": [{"r²SCAN+rVV10_energy_above_this_one_eV_a_cell": 3.71, "added_atoms": "9 F bonded to 1 Ge; 9 F bonded to 2 Ge. Broken bonds of the surface's own: 0. New ones: 3."}]}, "structure": {"about": "Relaxed in r²SCAN+rVV10, in Cartesian Å, and without its 78 deepest atoms.", "cell": [[10.619, 0.0, 0.0], [3.333, 10.083, 0.0], [0.0, 0.0, 31.0]], "added": ["F 6.38 6.00 16.44", "F 8.82 4.86 16.00", "F 6.44 3.30 15.99", "F 7.48 9.24 14.40", "F 11.13 4.20 14.40", "F 2.86 5.92 14.39", "F 8.72 2.55 14.39", "F 6.53 0.84 14.39", "F 5.10 7.55 14.38", "F 0.20 0.15 14.01", "F 11.42 8.26 14.00", "F 9.25 6.70 13.89", "F 2.38 1.72 13.87", "F 4.63 3.36 13.84", "F 8.33 0.74 12.55", "F 3.30 7.67 12.54", "F 0.01 0.01 11.43", "F 11.61 8.40 11.43"], "others": ["Ge 7.18 4.76 15.65", "O 6.98 5.03 13.88", "Ge 1.11 0.80 12.74", "Ge 10.51 7.60 12.73", "Ge 2.83 5.83 12.68", "Ge 7.48 9.24 12.68", "Ge 6.42 0.86 12.68", "Ge 11.12 4.20 12.68", "Ge 5.20 7.54 12.68", "Ge 8.79 2.58 12.66", "O 4.56 1.02 12.61", "O 2.39 4.01 12.61", "Ge 5.82 4.21 12.60", "Ge 8.14 5.89 12.60", "O 7.06 7.40 12.60", "O 9.24 4.39 12.59", "O 4.72 5.70 12.59", "O 10.66 2.35 12.59", "O 6.89 2.69 12.58", "O 5.57 9.39 12.58", "O 11.58 6.05 12.58", "O 9.38 9.10 12.57", "Ge 3.46 2.51 12.57", "O 9.34 6.75 11.48", "O 2.27 1.65 11.47", "O 4.65 3.36 11.44", "O 6.98 5.05 11.44", "O 6.47 0.85 10.74", "O 5.15 7.55 10.73", "O 2.83 5.88 10.73", "O 8.79 2.52 10.73", "O 7.48 9.25 10.72", "O 11.12 4.20 10.72", "Ge 9.31 6.73 9.60", "Ge 2.31 1.67 9.59", "O 2.87 8.28 9.58", "O 8.75 0.13 9.58", "Ge 4.65 3.36 9.57", "Ge 6.98 5.04 9.57", "O 4.18 1.54 9.55", "O 8.85 4.92 9.55", "O 7.44 6.86 9.55", "O 2.78 3.49 9.55", "O 11.18 6.60 9.55", "O 9.77 8.54 9.55", "O 5.18 9.94 9.55", "O 11.06 1.80 9.54", "Ge 13.95 10.08 9.54", "Ge 11.63 8.40 9.54", "O 6.51 3.23 9.54", "O 5.11 5.17 9.54", "Ge 3.99 6.71 9.51", "Ge 7.63 1.69 9.51", "Ge 5.30 0.00 9.51", "Ge 1.67 5.04 9.51", "Ge 6.32 8.40 9.51", "Ge 9.96 3.36 9.51"]}, "run_times": ["r²SCAN+rVV10 relaxation of the starting surface in our DFT code, with other functionals' single points (144 atoms): 1,311 s on 16 vCPUs (Intel Xeon).", "r²SCAN+rVV10 relaxations of a gas in our DFT code, with other functionals' single points, 5 runs (2 to 5 atoms): 71 to 1,851 s each on 8 vCPUs (AMD EPYC).", "relaxations with the treatment undone, on the learned potential PET-MAD-S (1.6): 108 s on 16 vCPUs (Intel Xeon 6975P-C).", "HSE06 single points in our DFT code, from r²SCAN+rVV10's states, 2 runs (144 to 153 atoms): 51 to 76 s each on one H100.", "basin hopping on the learned potentials PET-MAD-XS and PET-MAD-S (1.6), 2 runs (153 atoms): 6,057 to 7,970 s each on 16 vCPUs (AMD EPYC, Intel Xeon).", "random changes to structures, with no calculation, 2 runs: 9 to 10 s each on 4 vCPUs (Intel Xeon).", "relaxations with a learned potential, and not DFT, 4 runs (153 atoms): 3 to 26 s each on one shared H100.", "r²SCAN+rVV10 relaxations of a coverage's candidates in our DFT code, with other functionals' single points (153 atoms): 2,703 s on 16 vCPUs (AMD EPYC).", "r²SCAN+rVV10 relaxations of the surfaces that products leave behind, in our DFT code, with other functionals' single points (148 atoms): 756 s on 16 vCPUs (Intel Xeon 6975P-C)."]}